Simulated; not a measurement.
{"formula": "TaRuAs", "space_group": "F-43m", "property": "point defect", "of": {"defect": "Sn on As's site"}, "method": {"name": "HSE06 supercell at one k-point, with the atoms held where r²SCAN left them after a search in PBEsol, and corrected for its size", "program": "VASP 6.6.1, with our DFT code for the band gap and the permittivities, and pydefect 0.10.1 for the correction"}, "notes": ["Charges from +1 to −1 were calculated, in a supercell of 48 atoms whose images lie 10.3 Å apart. There, at one mean-value k-point, away from Γ, VASP relaxed eight defect structures with PBEsol, and then, with r²SCAN, the best at each charge that the defect held. A relaxation stops, often at its first step in the second functional, once it is predicted to gain under 4 meV more in the first or 8 meV in the second, and that gain is counted. One that runs out of steps may have up to 50 meV left. The size correction (after Kumagai and Oba) uses a static permittivity of 29.", "This method can miss carriers that trap themselves on low-spin Co in its oxides, so it may miss one on Ru here, and a shallow level may in truth be deep.", "Only the nearest neighbours are listed, so longer bonds may be left out.", "A shallow level's depth isn't the hybrid's own, since the model takes its mass and permittivity from the study in r²SCAN."], "caution": "Some of these results are doubtful; see the notes after them.", "values": {"host_band_gap_eV": 1.33, "stable_charges": [0, -1], "transition_levels": [{"charges": "0/-1", "above_valence_band_eV": 0.01, "below_conduction_band_eV": 1.32, "kind": "shallow acceptor"}]}, "structure": {"cell": {"a": 5.934}, "sites": [["Ta", "4a", 0, 0, 0], ["Ru", "4c", 0.25, 0.25, 0.25], ["As", "4b", 0.5, 0.5, 0.5]], "relaxed_in": "r²SCAN", "starting_structure": "a calculated one from the Alexandria database"}, "ground_state": {"method": "r²SCAN", "program": "our DFT code", "energy_above_hull_meV_per_atom": 0, "magnetic_order": "none"}, "notes_on_the_results": {"notes": ["VASP then ran HSE06 on two of the defect's structures and on the perfect cell, with the atoms held. Those are the states that were stable in r²SCAN or might become so, and the hybrid hasn't tested any other charge. The valence-band top is the perfect cell's highest level, moved by r²SCAN's step from its k-point to the true top, and the gap of 1.3 eV is HSE06's by our DFT code. These values leave out spin–orbit coupling, which narrows the ground state's gap by 0.02 eV.", "As the Fermi level rises through the gap, the defect's charge goes from 0 to −1. (0/−1) is shallow: no deeper state of its hole was found, and a hydrogen-like model with a calculated band mass of 0.68 free-electron masses binds it by roughly 0.011 eV. No positive state was found to be stable in the gap.", "Counting from the valence-band top, the study from r²SCAN's energies, in the same gap, has (0/−1) shallow, about 0.011 eV from the valence-band top by a hydrogen-like model.", "At a charge of −1, it has 4 Ru at 2.65 Å and 6 Ta at 2.99 Å, where As had 4 Ru at 2.57 Å and 6 Ta at 2.97 Å.", "In HSE06 some of the charge is in a band at a charge of 0, so that state is left out.", "These further numbers aren't settled. A state at a charge of 0 isn't counted, since some of the charge is in a band. If it is counted, then by HSE06's own states, at 0 and −1, (0/−1) lies 0.05 eV inside the valence band. The energy of so spread a hole depends on the cell. At its one k-point, the perfect crystal's highest filled level lies 0.37 eV below the valence-band top, and the hole gains up to 0.16 eV by exchange with itself.", "The remaining notes are on the crystal's structure and ground state.", "At its size, the gap in r²SCAN is typically 20 to 40% too narrow, by our tests, and can be under half the real one."], "on_the_method": {"known_error": "Only two deep acceptors' levels were checked, which were 0.06 and 0.13 eV deeper than measured."}}, "run_times": {"this_property": ["Our DFT code, r²SCAN single point (3 atoms, 6×6×6 k-mesh): 5 s on 4 vCPUs (Intel Xeon).", "Our DFT code, HSE06 single point with band energies (3 atoms, 7×7×7 k-mesh, bands at 4 k-points): 38 s on 16 vCPUs (AMD EPYC).", "Our DFT code, r²SCAN single point with band energies (3 atoms, 7×7×7 k-mesh, bands at 4 k-points): 4 s on 4 vCPUs (AMD EPYC).", "Our DFT code, r²SCAN DFPT Γ-point phonons, permittivity and Born charges with their ground state (3 atoms, 432 k-points, further k-points of its own for the field's response): 23 s on 4 vCPUs (AMD EPYC).", "pydefect, finite-size charge corrections, 8 runs: 2 to 3 s each on 4 vCPUs, summing to 20 s.", "Its runs, timed or not, include those on the perfect crystal, and the semilocal search for the defect's structures."]}}